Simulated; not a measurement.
{"material": "amorphous SiO₂/largely crystalline HfO₂ with an oxide layer of 75% W and 25% Sr", "family": "dipole layers between amorphous silica and largely crystalline hafnia", "design": {"dopant": "W", "codopant": "Sr", "share": 25}, "added_cations_1e14_per_cm2": {"Sr": 1.81, "W": 5.44}, "method": "Learned potentials made this structure. NEP89 quenched the two films, and PET-MAD relaxed them, and then, with every mass set to 25 u, melted the middle of the stack at 5000 K, held it at 3200 K for 4.5 ps, cooled it to 1400 K in 9 ps and then to 100 K, and relaxed it. r²SCAN at 500 eV (PAW, Γ point, dipole correction) then relaxed it for up to 12 steps, towards 0.12 eV/Å. Atoms tagged 0 stayed where the potentials put them, and those tagged 2 moved as one body. The undoped stacks' and crystalline oxides' values were calculated beforehand in the DFT code, with the same PAW files. A threshold shift is the vacuum step of a blank, which is the same stack with a layer of HfO₂, less this stack's.", "check_against_measurements": "This method missed its check: for six elements, differences between mean shifts were 0.32 V off, where 0.25 was allowed and predicting no change gives 0.44. That supports a large change's direction, and not its size. The other quantities are unchecked. Measured with Sr alone, in other stacks: the most negative of five caps of unknown dose (Kirsch et al., Applied Physics Letters, 2008), whose shifts were 0.25 to 0.6 V in size (Sivasubramani et al., VLSI Symposium 2007). No measured shift was compared for W.", "limits": "There is no silicon channel, gate metal or fixed charge, and the layer was put at the interface by hand. The potentials have no explicit long-range electrostatics. PET-MAD's energies favour large dipoles more than r²SCAN's do, so it probably exaggerates differences between layers. The slab's free faces can set its gap. The melt's height is fixed by an assumed volume for each oxide, which the added thickness mostly repeats.", "note": "This is one small glass. Its step scatters from glass to glass by 0.6 to 1.2 V, depending on the layer, so only the mean of many is a prediction. A state's shares are as the DFT code divides it among the atoms, and another division would give other shares.", "zero_of_the_shifts": "The blank only adds HfO₂ to HfO₂, which should shift nothing, yet its vacuum step lies 0.26 ± 0.05 V from that of the stack with no layer, for an unknown cause. So the zero of these shifts is unsure by about that much, and those from the blank were mostly more negative than the measured ones.", "threshold_shift_of_all_cells_V": {"mean": -0.501, "standard_error": 0.077, "cells": 128, "mean_from_the_stack_with_no_layer": -0.236}, "r2SCAN": {"vacuum_step_hafnia_less_silica_eV": 0.497, "slab_gap_eV": 2.112, "highest_filled_state_shares": {"O": 0.93, "Si": 0.0, "Hf": 0.06, "W": 0.0, "Sr": 0.0}, "lowest_empty_state_shares": {"O": 0.38, "Si": 0.04, "Hf": 0.0, "W": 0.58, "Sr": 0.0}, "threshold_shift_V": -0.951, "largest_force_left_eV_per_angstrom": 0.176, "dopants": {"Sr": {"effective_coordination_number": 6.08, "oxygen_bond_angstrom": 2.531, "share_of_its_oxygens_on_Si": 0.17, "share_of_its_oxygens_on_Hf": 0.67}, "W": {"effective_coordination_number": 4.8, "oxygen_bond_angstrom": 1.855, "share_of_its_oxygens_on_Si": 0.18, "share_of_its_oxygens_on_Hf": 0.68}}, "Si_O_Si_bridges": 45, "oxygens_on_one_Si": 6, "O_O_bonds": 0}, "structure_from_the_learned_potentials": {"cell_angstrom": [10.5, 10.5, 31.0], "elements": "O O Si Si Si O O O Si O O Si O O Si O Si O Si Si O O O O O Si O Si O O O O Si O Si Si O O Si O O O O Si O O O O O O Si O O Si O O O O O O Si O Si O Si Si O O O Si Si O O O O O O O Hf O O Hf O Hf O Hf Hf O Hf O Hf Hf O O Hf O O O Hf O O O O O O Hf O O Hf O O Hf O O Hf O Hf O Hf O Hf Hf Hf O Hf O Hf O O O Hf O O O O O O O O O Hf O O Hf W O O Sr W O W O Sr O W O O W O O O O O W O O O O O O O O", "tags": "1110001110011001101110100001111000000010001001111010111100111110101110002211112111212211122112112221222112211121111121111221221112121211221111121111111111111111111111111111", "positions_angstrom": [[4.793, 9.805, 11.115], [9.71, 0.398, 10.929], [0.371, 5.955, 11.108], [5.177, 0.056, 7.114], [10.236, 8.836, 7.5], [8.065, 0.122, 8.813], [9.458, 5.002, 18.876], [1.893, 0.011, 10.887], [7.162, 1.258, 13.71], [1.141, 4.42, 7.894], [4.697, 5.555, 5.934], [10.071, 2.972, 10.876], [8.566, 0.428, 13.295], [2.021, 5.082, 5.529], [1.091, 3.98, 6.327], [1.654, 8.327, 12.404], [4.84, 9.82, 12.739], [6.965, 6.523, 7.077], [8.992, 9.914, 9.895], [4.899, 4.755, 9.781], [1.264, 6.338, 9.8], [5.476, 10.496, 8.677], [7.977, 6.709, 9.469], [4.266, 1.364, 6.715], [8.49, 2.088, 7.084], [3.159, 6.142, 6.059], [2.283, 10.496, 5.744], [5.052, 0.561, 10.117], [10.205, 4.55, 10.789], [0.922, 2.355, 10.124], [5.04, 6.093, 10.744], [9.384, 10.019, 6.704], [2.674, 8.983, 6.257], [4.204, 9.258, 6.835], [2.622, 1.268, 6.727], [8.585, 3.684, 6.741], [8.774, 4.814, 7.921], [2.877, 6.382, 7.647], [2.146, 1.282, 9.882], [6.706, 0.15, 6.508], [2.934, 7.616, 5.376], [1.292, 8.655, 7.089], [0.649, 0.092, 13.208], [8.154, 0.487, 7.235], [1.854, 2.555, 6.149], [6.378, 1.272, 10.656], [3.276, 4.624, 9.539], [5.844, 0.387, 13.349], [5.856, 3.753, 10.657], [9.471, 7.399, 7.307], [6.991, 2.679, 11.111], [7.084, 4.106, 6.15], [7.196, 6.822, 12.007], [9.884, 0.805, 12.466], [8.484, 2.8, 10.434], [1.161, 5.794, 12.503], [10.009, 3.853, 5.894], [5.543, 4.683, 8.297], [3.308, 10.167, 13.192], [9.747, 7.071, 11.36], [8.233, 7.356, 10.912], [1.654, 7.116, 14.784], [1.918, 9.912, 12.395], [2.164, 1.002, 8.287], [2.018, 6.962, 13.204], [2.068, 5.464, 8.71], [10.17, 2.399, 12.411], [3.751, 1.576, 10.161], [5.757, 5.421, 13.753], [8.352, 6.4, 7.94], [6.032, 5.204, 6.824], [10.206, 9.215, 9.081], [9.426, 3.301, 23.98], [1.921, 10.161, 23.361], [10.149, 1.816, 22.214], [4.004, 7.569, 17.287], [6.846, 5.893, 17.852], [3.544, 6.59, 12.845], [3.363, 8.562, 23.81], [6.533, 8.683, 18.025], [7.826, 3.889, 21.91], [7.836, 9.798, 19.712], [10.005, 8.645, 25.625], [5.924, 3.567, 22.732], [1.951, 1.566, 25.286], [3.132, 1.525, 23.623], [5.588, 5.386, 16.151], [5.167, 5.59, 22.825], [8.463, 4.306, 17.296], [4.18, 3.343, 23.776], [8.738, 1.382, 23.775], [0.643, 0.105, 21.727], [8.647, 8.909, 16.075], [6.862, 4.717, 24.52], [5.958, 0.066, 22.634], [0.112, 10.48, 17.783], [9.817, 6.995, 23.739], [7.264, 7.708, 25.551], [5.988, 6.581, 24.599], [6.548, 7.17, 15.779], [9.932, 10.136, 23.485], [1.556, 3.517, 23.486], [2.032, 8.613, 25.44], [9.744, 9.739, 20.393], [9.023, 6.172, 16.487], [0.678, 6.888, 25.2], [1.775, 6.777, 23.501], [6.786, 2.014, 23.627], [5.652, 7.314, 21.644], [2.494, 4.92, 21.656], [1.944, 4.992, 25.509], [0.399, 1.874, 18.433], [4.615, 4.821, 18.045], [7.994, 1.052, 18.82], [8.086, 2.513, 20.383], [5.38, 0.022, 19.179], [8.771, 5.205, 23.741], [1.497, 0.584, 19.805], [1.011, 3.472, 21.368], [6.921, 3.974, 16.044], [1.734, 6.801, 21.425], [3.075, 5.138, 23.801], [0.563, 3.35, 25.18], [1.517, 8.847, 21.143], [8.434, 8.504, 24.146], [9.947, 1.384, 25.468], [0.95, 9.108, 19.048], [10.343, 5.332, 21.651], [7.584, 0.836, 21.389], [7.431, 10.298, 24.144], [3.672, 0.701, 20.338], [9.968, 5.175, 25.521], [6.816, 8.963, 21.25], [5.448, 8.353, 23.363], [7.49, 6.896, 23.058], [4.795, 6.68, 19.859], [3.993, 6.728, 24.861], [4.359, 10.485, 24.048], [7.171, 6.176, 20.461], [0.632, 7.084, 19.728], [9.266, 6.337, 20.114], [4.276, 9.826, 21.524], [4.903, 1.72, 21.843], [0.739, 10.234, 25.074], [2.487, 6.734, 16.468], [9.994, 2.747, 20.01], [1.44, 7.964, 17.315], [6.093, 1.801, 17.221], [5.388, 6.587, 12.533], [4.634, 10.245, 16.544], [7.944, 7.568, 16.919], [1.798, 3.384, 19.342], [9.611, 0.555, 15.692], [7.355, 1.392, 15.259], [3.05, 3.342, 17.694], [8.72, 7.922, 18.739], [8.06, 8.95, 10.786], [4.721, 9.245, 17.942], [7.166, 3.614, 18.868], [3.552, 7.443, 22.033], [1.816, 2.25, 16.97], [5.354, 8.337, 13.188], [9.625, 2.714, 17.069], [5.825, 5.228, 19.425], [2.075, 5.191, 17.279], [4.098, 3.355, 16.241], [3.102, 9.469, 18.884], [3.789, 5.948, 15.414], [4.02, 2.193, 18.698], [7.139, 2.583, 12.734], [5.401, 4.037, 20.67], [2.269, 1.684, 21.768]]}, "structure_after_r2SCAN": {"cell_angstrom": [10.5, 10.5, 31.0], "elements": "O O Si Si Si O O O Si O O Si O O Si O Si O Si Si O O O O O Si O Si O O O O Si O Si Si O O Si O O O O Si O O O O O O Si O O Si O O O O O O Si O Si O Si Si O O O Si Si O O O O O O O Hf O O Hf O Hf O Hf Hf O Hf O Hf Hf O O Hf O O O Hf O O O O O O Hf O O Hf O O Hf O O Hf O Hf O Hf O Hf Hf Hf O Hf O Hf O O O Hf O O O O O O O O O Hf O O Hf W O O Sr W O W O Sr O W O O W O O O O O W O O O O O O O O", "tags": "1110001110011001101110100001111000000010001001111010111100111110101110002211112111212211122112112221222112211121111121111221221112121211221111121111111111111111111111111111", "positions_angstrom": [[4.833, 9.953, 11.143], [9.72, 0.414, 10.94], [0.409, 6.036, 11.131], [5.177, 0.056, 7.114], [10.236, 8.836, 7.5], [8.065, 0.122, 8.813], [9.875, 5.695, 18.776], [1.961, 0.134, 10.905], [7.209, 1.418, 13.728], [1.141, 4.42, 7.894], [4.697, 5.555, 5.934], [10.11, 3.044, 10.864], [8.595, 0.552, 13.33], [2.021, 5.082, 5.529], [1.091, 3.98, 6.327], [1.687, 8.444, 12.338], [4.905, 9.944, 12.766], [6.965, 6.523, 7.077], [9.003, 9.931, 9.902], [4.904, 4.819, 9.79], [1.281, 6.366, 9.789], [5.476, 10.496, 8.677], [7.993, 6.723, 9.462], [4.266, 1.364, 6.715], [8.49, 2.088, 7.084], [3.159, 6.142, 6.059], [2.283, 10.496, 5.744], [5.086, 0.653, 10.094], [10.258, 4.618, 10.84], [0.95, 2.428, 10.091], [5.023, 6.168, 10.726], [9.384, 10.019, 6.704], [2.674, 8.983, 6.257], [4.204, 9.258, 6.835], [2.622, 1.268, 6.727], [8.585, 3.684, 6.741], [8.774, 4.814, 7.921], [2.877, 6.382, 7.647], [2.187, 1.365, 9.868], [6.706, 0.15, 6.508], [2.934, 7.616, 5.376], [1.292, 8.655, 7.089], [0.699, 0.196, 13.204], [8.154, 0.487, 7.235], [1.854, 2.555, 6.149], [6.426, 1.379, 10.569], [3.28, 4.642, 9.536], [5.897, 0.518, 13.391], [5.891, 3.845, 10.658], [9.471, 7.399, 7.307], [7.038, 2.771, 11.07], [7.084, 4.106, 6.15], [7.214, 6.828, 11.983], [9.903, 0.858, 12.47], [8.534, 2.879, 10.389], [1.184, 5.93, 12.537], [10.009, 3.853, 5.894], [5.543, 4.683, 8.297], [3.36, 10.242, 13.222], [9.769, 7.142, 11.33], [8.244, 7.385, 10.905], [1.751, 7.364, 14.777], [1.97, 10.02, 12.406], [2.164, 1.002, 8.287], [2.048, 7.119, 13.206], [2.068, 5.464, 8.71], [10.2, 2.45, 12.381], [3.796, 1.687, 10.088], [5.771, 5.554, 13.766], [8.352, 6.4, 7.94], [6.032, 5.204, 6.824], [10.206, 9.215, 9.081], [9.692, 3.9, 24.005], [2.187, 10.76, 23.386], [10.122, 2.351, 22.048], [4.239, 8.173, 17.402], [7.128, 6.452, 17.875], [3.561, 6.715, 12.826], [3.629, 9.161, 23.835], [6.813, 9.28, 18.008], [8.13, 4.489, 21.973], [8.068, 10.395, 19.702], [10.271, 9.244, 25.65], [6.191, 4.167, 22.767], [2.217, 2.166, 25.311], [3.398, 2.124, 23.648], [5.8, 5.845, 16.264], [5.443, 6.197, 22.845], [8.775, 4.899, 17.328], [4.446, 3.942, 23.801], [9.004, 1.981, 23.801], [0.876, 0.692, 21.726], [8.852, 9.462, 16.004], [7.128, 5.316, 24.546], [6.228, 0.653, 22.671], [0.404, 11.092, 17.724], [10.083, 7.594, 23.764], [7.53, 8.307, 25.576], [6.254, 7.18, 24.625], [6.782, 7.629, 15.756], [10.198, 10.735, 23.51], [1.822, 4.116, 23.512], [2.298, 9.212, 25.465], [10.01, 10.294, 20.361], [9.269, 6.74, 16.418], [0.944, 7.487, 25.225], [2.041, 7.376, 23.526], [7.052, 2.589, 23.615], [5.96, 7.924, 21.683], [2.814, 5.55, 21.667], [2.21, 5.591, 25.534], [0.682, 2.464, 18.393], [4.928, 5.339, 18.18], [8.441, 1.67, 18.862], [8.549, 3.067, 20.53], [5.712, 0.592, 19.204], [9.037, 5.804, 23.766], [1.734, 1.211, 19.795], [1.372, 4.149, 21.36], [7.207, 4.504, 16.109], [2.034, 7.44, 21.441], [3.341, 5.737, 23.826], [0.829, 3.949, 25.206], [1.803, 9.497, 21.165], [8.7, 9.104, 24.171], [10.213, 1.984, 25.493], [1.248, 9.748, 19.01], [10.691, 5.983, 21.588], [7.712, 1.404, 21.308], [7.697, 10.897, 24.169], [3.971, 1.259, 20.373], [10.234, 5.774, 25.546], [7.187, 9.499, 21.292], [5.714, 8.952, 23.388], [7.748, 7.492, 23.097], [5.159, 7.221, 19.914], [4.259, 7.327, 24.886], [4.625, 11.085, 24.073], [7.548, 6.734, 20.496], [0.992, 7.744, 19.694], [9.626, 7.0, 20.032], [4.627, 10.362, 21.499], [5.068, 2.287, 21.916], [1.005, 10.834, 25.099], [2.725, 7.324, 16.444], [10.423, 3.475, 19.955], [1.752, 8.646, 17.232], [6.432, 2.361, 17.316], [5.401, 6.687, 12.532], [4.873, 10.815, 16.567], [8.173, 8.111, 16.861], [2.259, 4.088, 19.369], [9.777, 1.136, 15.7], [7.431, 1.739, 15.243], [3.377, 3.932, 17.788], [8.995, 8.491, 18.671], [8.048, 8.976, 10.772], [4.988, 9.805, 17.953], [7.594, 4.234, 18.986], [3.825, 8.053, 22.063], [2.136, 2.882, 17.003], [5.434, 8.448, 13.146], [9.898, 3.288, 17.022], [6.222, 5.782, 19.512], [2.38, 5.813, 17.289], [4.387, 4.079, 16.262], [3.398, 10.124, 18.94], [4.138, 6.773, 15.436], [4.335, 2.691, 18.679], [7.186, 2.686, 12.68], [5.733, 4.572, 20.723], [2.437, 2.281, 21.803]]}, "run_times": ["melt and quench of 2 cells with the learned potential PET-MAD, 64 runs (172 atoms): 2,326 to 5,954 s each on 4 vCPUs (AMD EPYC, Intel Xeon).", "r²SCAN relaxation, 128 runs (172 atoms): 147 to 1,812 s each on 16 vCPUs (AMD EPYC, Intel Xeon).", "HSE06 single point, 4 runs (172 atoms): 486 to 867 s each on 16 vCPUs (AMD EPYC, Intel Xeon)."]}